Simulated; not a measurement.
{"formula": "BaGa2Se4", "space_group": "Cccm", "property": "point defect", "of": {"defect": "Br on Se's site", "site": ["Se", "8l", 0.2405, 0.9131, 0]}, "method": {"name": "r²SCAN+rVV10 supercell at one k-point, searched from several starting structures in PBEsol, corrected for its size, and set against HSE06's band edges", "program": "VASP 6.6.1, with our DFT code for the band edges and the permittivity, and pydefect 0.10.1 for the correction"}, "notes": ["Charges from +1 to −1 were calculated, in a supercell of 56 atoms whose images lie 12.5 Å apart. There, at one mean-value k-point, away from Γ, VASP relaxed 13 defect structures with PBEsol, and then, with r²SCAN+rVV10, the best at each charge that the defect held. A relaxation stops, often at its first step in the second functional, once it is predicted to gain under 4 meV more in the first or 8 meV in the second, and that gain is counted. One that runs out of steps may have up to 50 meV left. The size correction (after Kumagai and Oba) uses a static permittivity of 8.0 to 10.9 by axis. Of two sites it is on the one that is lowest at a charge of +1, by 0.01 eV in PBEsol. Its other charges were started only there, and on another site its levels may differ.", "The remaining notes are on the crystal's structure and ground state.", "The gap in r²SCAN+rVV10 is typically 20 to 30% too narrow, by our tests."], "caution": "Some of these results are doubtful; see the notes after them.", "values": {"host_band_gap_eV": 2.81, "stable_charges": null, "transition_levels": [{"charges": "+1/0", "above_valence_band_eV": null, "below_conduction_band_eV": null}, {"charges": "0/-1", "above_valence_band_eV": null, "below_conduction_band_eV": null}], "formation_energy_with_fermi_level_at_valence_band_top_eV": {"+1": -0.51, "0": null, "-1": 4.36}, "formation_energy_with_fermi_level_in_mid_gap_eV": null, "growth_for_these_energies": {"favours_the_defect": "most", "chemical_potentials_from_elements_at_0_K_eV": {"Br": -1.5, "Se": -0.77}, "in_equilibrium_with": ["solid BaBr₂ from the Materials Project", "solid GaSe from the Materials Project"]}, "unpaired_electrons": {"+1": 0, "0": 1, "-1": 0}}, "structure": {"cell": {"a": 6.269, "b": 11.285, "c": 11.334}, "sites": [["Ba", "4a", 0, 0, 0.25], ["Ga", "8l", 0.0007, 0.2573, 0], ["Se", "8k", 0.25, 0.25, 0.163], ["Se", "8l", 0.2405, 0.9131, 0]], "relaxed_in": "r²SCAN+rVV10", "starting_structure": "a calculated one from the Materials Project"}, "ground_state": {"method": "r²SCAN+rVV10", "program": "our DFT code", "energy_above_hull_meV_per_atom": 0, "magnetic_order": "none"}, "notes_on_the_results": {"notes": ["Aligned by the mean electrostatic potential, HSE06's valence-band top lies 0.29 eV below r²SCAN+rVV10's, and its conduction-band bottom 0.33 eV above r²SCAN+rVV10's, whose gap is 2.19 eV with the supercell's settings. Unless it is said below, a deep level stays put while those edges move, so its depth changes by that edge's shift.", "The charges' crossing (+1/−1) lies 2.44 eV above the valence-band top.", "At a charge of +1, it has 2 Ga at 2.53 to 2.66 Å and 2 Ba at 3.47 Å, where Se had 2 Ga at 2.40 to 2.45 Å and 2 Ba at 3.36 Å. At a charge of −1, it has 2 Ga at 2.46 to 3.07 Å and 1 Ba at 3.34 Å, where Se had 2 Ga at 2.40 to 2.45 Å and 2 Ba at 3.36 Å (of which 1 Ba is now 3.84 Å away), and lies 0.9 Å off the site. At a charge of 0 the defect has the localised electron. 38% of its orbital is on one Ga, with 36% in all on three Se and 10% on one Br nearby. The Ga's 3 bonds to Se, of 2.37 to 2.41 Å, lengthen by 0.14 Å, and its bond to Br, of 2.53 Å, lengthens by 0.26 Å.", "The following capture's numbers are only for information, and aren't settled, since the energy of one of its two charges isn't. At a charge of 0 the defect can capture a hole from the valence-band top, which frees 2.33 eV. The atoms then move, by 5.2 amu^½ Å in mass-weighted distance, and give 0.72 eV to phonons, so the emission peaks at 1.62 eV. Of that relaxation, 0.11 eV is the correction for the cell's size, mostly for the ions' polarisation beyond it. The motion and its forces are only those within the cell. By the forces that set off that motion, the phonons' mean energy is 18 meV, and so the Huang–Rhys factor is 41. That makes the band 0.27 eV wide at half its height in the cold, and 0.46 eV at 300 K. The two states' parabolas cross 0.91 eV up, which is the classical barrier to capture without light. Any error in HSE06's gap passes into these energies.", "At a charge of 0 the electron is loosely trapped. In our tests such ones came out up to 1.1 eV deeper than in HSE06, so that charge's energy and levels aren't settled. That charge may be the lowest in mid-gap, so the energy there isn't settled.", "These numbers aren't settled, and are only for information. The charges that came out stable are +1, 0 and −1. With the Fermi level at the valence-band top, the formation energy came out at 1.83 eV at a charge of 0. A localised carrier's energy is from an orbital of the distorted cell without it, and moves with its band edge from r²SCAN to HSE06. Counted from the valence-band top, the runs put the level (+1/0) at 2.33 eV and the level (0/−1) at 2.54 eV. In mid-gap the formation energy came out at 0.90 eV.", "Br₂ is taken as no richer than at 1000 K and 1 bar, and all else is at 0 K. With the Fermi level less than 0.51 eV above the valence-band top its energy is below zero, so it would form until it had pushed the Fermi level back.", "Only the nearest neighbours are listed, so longer bonds may be left out. HSE06 often makes so wide a gap too narrow, by a few tenths of an eV or, in the widest, by over 2 eV, so levels may lie further from one edge or both than is given, and one just inside the true gap may be missed. The edges' error also passes into the formation energies of charged states, and of those with a shallow or localised carrier."], "on_the_method": {"known_error": "Twenty donors' levels were 0.15 eV from measured ones on average, but the seven deeper than 0.1 eV were 0.4 off and the worst 1.4; formation energies were 0.5 eV off for Schottky and Frenkel pairs, nearly all in halides, and a like calculation of neutral oxygen vacancies was 0.8 eV off."}}, "run_times": {"this_property": ["Our DFT code, r²SCAN single point, 2 runs (14 atoms): 8 s (24 k-points) and 24 s (108 k-points) on 4 vCPUs.", "Our DFT code, r²SCAN single point with band energies, 3 runs (14 atoms, 24 k-points): from 9 s (bands at 6 k-points) to 20 s (bands at 50 k-points) on 4 vCPUs, summing to 45 s.", "Our DFT code, HSE06 single point with band energies (14 atoms, 24 k-points, bands at 2 k-points): 2.6 min on 16 vCPUs (Intel Xeon).", "Our DFT code, r²SCAN single point with band energies (14 atoms, 75 k-points, bands at 4 k-points): 24 s on 4 vCPUs (Intel Xeon).", "Our DFT code, r²SCAN DFPT Γ-point phonons, permittivity and Born charges with their ground state (14 atoms, 48 k-points, further k-points of its own for the field's response): 2.1 min on 16 vCPUs (Intel Xeon).", "pydefect, finite-size charge corrections, 17 runs: 2 to 3 s each on 4 vCPUs, summing to 44 s.", "Its runs, timed or not, include those on the perfect crystal, and any on an element, but not those behind its hull of competing phases."]}}